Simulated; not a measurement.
{"formula": "BaNdCuO2(BO3)", "space_group": "P4bm", "property": "magnetic ordering temperature, exchange couplings and magnons", "method": {"name": "r²SCAN+U (U = 3 eV on Cu) fit to collinear orders' energies, with a classical Monte Carlo", "program": "Our DFT code and UppASD 6.0.2", "known_error": "Our tests had too few crystals with such spins to give its error."}, "notes": ["These values belong to the calculated collinear order, which may well not be the real one, and another order would have others.", "The couplings are from the energies of collinear orders, with the relaxed crystal held. 13 runs were made, in cells of up to 36 atoms. The k-meshes have 18 to 36 points.", "Without a U, this fit gave KCuF₃ five times its measured temperature, so with spins on Cu its temperatures may be far too high.", "The Curie–Weiss temperature is much rougher than an ordering temperature, and can have the wrong sign where couplings compete.", "A coupling's neighbours are the number of such pairs that an atom of its first site has, on average.", "With the same couplings, quantum spins S would have mean-field and Curie–Weiss temperatures (S + 1)/S times as large as these classical ones.", "With a U the couplings and magnons may still be too strong. Classical spins order too low, which can hide that in the temperature.", "The remaining notes are on the crystal's structure and ground state.", "Nd is calculated as trivalent, with its 4f electrons held in the core, so their moment and levels are left out. Its PAW file is pslibrary's, regenerated with an added f projector that was set by agreement with VASP.", "In our tests on ten oxides and oxychlorides of divalent Cu, the gap in r²SCAN with a U missed measured ones by 0.4 eV on average, and was from 1.0 too narrow to 0.4 too wide.", "r²SCAN+U can choose the wrong magnetic order, or give one to a crystal that really has none."], "caution": "Some of these results are doubtful; see the notes after them.", "values": {"neel_temperature_without_4f_moments_K": 178, "mean_field_temperature_without_4f_moments_K": 584, "curie_weiss_temperature_without_4f_moments_K": -755, "model_keeps_the_order": true, "magnon_bandwidth_meV": 458, "fastest_magnon_speed_km_per_s": 130, "mean_spins_with_what_they_induce_μB": {"Cu": 0.8}, "chief_couplings": [{"pair": "Cu–Cu", "distance_Å": 3.91, "neighbours": 4, "spins": "opposed", "J_meV": -43.3}, {"pair": "Cu–Cu", "distance_Å": 7.82, "neighbours": 2, "spins": "parallel", "J_meV": -11.1}]}, "structure": {"cell": {"a": 5.532, "c": 7.476}, "sites": [["Ba", "2a", 0, 0, 0], ["Nd", "2a", 0, 0, 0.4934], ["Cu", "2b", 0.5, 0, 0.2686], ["B", "2b", 0.5, 0, 0.7601], ["O", "2b", 0.5, 0, 0.9454], ["O", "4c", 0.1549, 0.6549, 0.6718], ["O", "4c", 0.2526, 0.7526, 0.2877]], "relaxed_in": "r²SCAN+U (U = 3 eV on Cu)", "starting_structure": "a calculated one from the Materials Project"}, "ground_state": {"method": "r²SCAN+U", "program": "our DFT code", "energy_above_hull_meV_per_atom": 0, "magnetic_order_without_4f_moments": "antiferromagnetic"}, "notes_on_the_results": {"notes": ["Some of its fitted couplings may be false, so none of these values can be relied on.", "They are fitted to E = −Σ J e·e over pairs of unit vectors, so a positive J favours parallel spins. There are 4 couplings, out to 7.8 Å, which take in those of longer bonds. Of the couplings, 2 are too small to tell from none, and taken as none. The fit misses the energies by 2.2 meV per spin, where those energies span 180 meV per spin. So large a misfit could hide weak couplings that matter, so the results are rough. The 4f spins of Nd are left out, since those electrons are held in the core. So these results are for the other spins alone. In the real crystal the 4f spins couple to those, which can change the order, its temperature and its magnons, most where the other spins' own couplings are weak.", "All of one atom's couplings add up to: Cu +151 meV. In such a sum each counts as positive where it favours this order. In the model, parallel spins lie 173 meV per spin above this order, with the structure held.", "In the model this order is stable against every small turn, so no spiral, canting or other order lies lower.", "In one direction its order has next to no stiffness, since its layers or chains are hardly coupled or since couplings cancel, and a lone layer or chain of such spins never quite orders. So the Monte Carlo's figure is only an estimate: the temperature at which the order spreads across the finite sample that was simulated, or across one of its layers. Whether and where the real crystal orders would depend on its anisotropy and on quantum fluctuations, which are left out.", "The magnons are from linear spin-wave theory without anisotropy. The long waves' speed in the slowest direction couldn't be settled.", "Its runs with parallel spins, which should all be in one state, have net moments from 0.7 to 0.9 μB per spin. So some of these couplings may be false."]}, "run_times": {"this_property": ["Our DFT code, r²SCAN+U single point, 7 runs (spin-polarised): from 27 s (18 atoms, 36 k-points) to 67 s (36 atoms, 3×3×3 k-mesh) on 4 vCPUs (AMD EPYC), summing to 5.8 min.", "Our DFT code, r²SCAN+U single point, 6 runs (36 atoms, spin-polarised): from 23 s (3×3×3 k-mesh) to 49 s (24 k-points) on 16 vCPUs, summing to 3.3 min.", "UppASD, classical Heisenberg Monte Carlo temperature scan with the model's ground state and spin waves (2 spins and 6 couplings per cell, supercells of some thousands of spins): 33 s on 16 vCPUs (AMD EPYC).", "Together these used 85 vCPU-minutes."]}}